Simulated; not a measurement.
{"formula": "Sr4Te3Se", "space_group": "P2/c", "property": "refractive index and optical absorption", "method": {"name": "r²SCAN+rVV10 by independent particles, moved to HSE06's gap, without excitons, local fields, phonons or spin–orbit coupling", "program": "dft", "known_error": "In our tests on 54 crystals with direct gaps over 1.2 eV, it missed the refractive index measured below the gap by 3% on average, while Abbe numbers were about a quarter too high, and absorption near the edge was often only half the measured."}, "notes": ["If p, d or f levels of Te form a band edge, spin–orbit coupling mixes them, which can brighten a weak or forbidden transition, though not one that parity forbids.", "The onsets share the error of HSE06's gap. In our tests on 150 semiconductors to which it gave 1 to 4 eV, HSE06 missed the measured gap by 0.3 eV on average, and was up to about 1 eV too narrow in ionic ones.", "The remaining notes are on the crystal's structure and ground state.", "The gap in r²SCAN+rVV10 is typically 20 to 30% too narrow, by our tests.", "With spin–orbit coupling a gap in r²SCAN+rVV10 is usually too narrow, so it needn't be nearer the real one than the gap without."], "caution": "Some of these results are doubtful; see the notes after them.", "values": {"refractive_index_at_long_wavelengths": 2.3, "electronic_permittivity": 5.29, "refractive_index_at_589_nm": 2.46, "birefringence_at_long_wavelengths": 0.002, "birefringence_at_589_nm": 0.001, "abbe_number": null, "onset_of_direct_absorption_at_1_per_μm_eV": 3.21, "onset_above_band_gap_eV": 0.71, "onset_of_direct_absorption_at_10_per_μm_eV": 3.35, "direct_absorption_at_589_nm_per_μm": 0, "efficiency_of_an_ideal_solar_cell_0.5_μm_thick_by_direct_absorption_percent": 2.3}, "structure": {"cell": {"a": 8.043, "b": 9.288, "c": 8.033, "beta": 109.49}, "sites": [["Sr", "4g", 0.2538, 0.132, 0.0073], ["Sr", "4g", 0.2621, 0.3814, 0.4977], ["Te", "2e", 0, 0.1258, 0.25], ["Te", "2e", 0, 0.624, 0.25], ["Te", "2f", 0.5, 0.8739, 0.25], ["Se", "2f", 0.5, 0.3772, 0.25]], "relaxed_in": "r²SCAN+rVV10", "starting_structure": "a calculated one from the Alexandria database"}, "ground_state": {"method": "r²SCAN+rVV10", "program": "dft", "energy_above_hull_meV_per_atom": 16, "magnetic_order": "none"}, "notes_on_the_results": {"notes": ["Every transition is moved up by 0.38 eV, which makes the least direct gap 2.50 eV, as in HSE06. That is also its band gap.", "The transition across r²SCAN+rVV10's least direct gap, at Γ, is forbidden or nearly so: its Kane energy 2|p|²/m is under 0.01 eV. The first transition at that point whose mean Kane energy is 1 eV or more lies 0.72 eV higher.", "Direct absorption that is under 1 per μm, but can still matter in a thick piece, begins at the least direct gap of 2.50 eV.", "The polarisations' onsets lie close together: their spread, from where one reaches 1 per μm to where all do, is 0.02 eV.", "Up to 9 eV, the mean ε₂, smoothed by 0.1 eV, has a peak of 8.6 at 6.0 eV.", "The mean index rises by 0.1409 from 656 to 486 nm, for an Abbe number of 10.3, which doesn't count, since the crystal absorbs at or near those wavelengths.", "Sunlight (AM1.5G) offers 6.2 mA/cm² above the band gap of 2.50 eV, of which a film 500 nm thick on a mirror, with no reflection at its front, absorbs 1.2. With only the radiative loss of a perfect absorber with that gap, a film's efficiency would be 2.3%.", "Spin–orbit coupling, which is left out, narrows the least direct gap by 0.27 eV, and may move the onsets by as much."]}, "run_times": {"this_property": ["HSE06 single point with band energies (16 atoms, 20 k-points, bands at 3 k-points): 30 s on 32 vCPUs (AMD EPYC).", "r²SCAN+rVV10 single point with independent-particle optics (16 atoms, 36 k-points, 136 empty bands, k·p interpolation between the k-points): 24 min on 4 vCPUs (AMD EPYC).", "r²SCAN+rVV10 single point with independent-particle optics (16 atoms, 36 k-points, 1 k-point for the optics, 73 empty bands): 23 s on 16 vCPUs (AMD EPYC).", "Together these used 1.9 vCPU-hours."]}}